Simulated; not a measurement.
{"formula": "C12H14N4O2", "space_group": "P2_1/c", "property": "electric field gradients and quadrupole couplings", "method": {"name": "r²SCAN+rVV10", "program": "dft", "known_error": "In our tests on 74 crystals, 83 quadrupole couplings of various elements lay typically 10% from the measured ones, and within 25% four times in five, though small ones can be far off."}, "notes": ["The gradients are for atoms at rest. Vzz is the tensor's principal value of largest size. A coupling is the size of eQVzz/h, for the isotope's tabulated quadrupole moment Q (Stone, IAEA, INDC(NDS)-0833, 2021). A site's number counts its element's sites in the structure's order.", "Our tests had no ²H, and no ¹⁴N in a molecule. Where water or a CH₃, NH₃ or NH₄ group turns, a measured coupling is an average, and can be far smaller.", "The remaining notes are on the crystal's structure and ground state.", "In a crystal of molecules, the gap in r²SCAN+rVV10 was typically 35 to 45% narrower than by G₀W₀ in our tests."], "caution": "Some of these results are doubtful; see the notes after them.", "values": {"sites": {"C1": {"Vzz_1e21_V_per_m2": 3.5, "asymmetry": 0.25}, "C2": {"Vzz_1e21_V_per_m2": 1.35, "asymmetry": 0.97}, "C3": {"Vzz_1e21_V_per_m2": 5.58, "asymmetry": 0.14}, "C4": {"Vzz_1e21_V_per_m2": -0.65, "asymmetry": 0.84}, "C5": {"Vzz_1e21_V_per_m2": -2.44, "asymmetry": 0.43}, "C6": {"Vzz_1e21_V_per_m2": -1.82, "asymmetry": 0.4}, "H1": {"Vzz_1e21_V_per_m2": 2.57, "asymmetry": 0.11, "isotope": "2H", "quadrupole_coupling_size_MHz": 0.178, "highest_NQR_line_MHz": 0.138}, "H2": {"Vzz_1e21_V_per_m2": 2.57, "asymmetry": 0.11, "isotope": "2H", "quadrupole_coupling_size_MHz": 0.177, "highest_NQR_line_MHz": 0.138}, "H3": {"Vzz_1e21_V_per_m2": 2.77, "asymmetry": 0.02, "isotope": "2H", "quadrupole_coupling_size_MHz": 0.192, "highest_NQR_line_MHz": 0.145}, "H4": {"Vzz_1e21_V_per_m2": 2.74, "asymmetry": 0.04, "isotope": "2H", "quadrupole_coupling_size_MHz": 0.189, "highest_NQR_line_MHz": 0.144}, "H5": {"Vzz_1e21_V_per_m2": 2.81, "asymmetry": 0.03, "isotope": "2H", "quadrupole_coupling_size_MHz": 0.194, "highest_NQR_line_MHz": 0.147}, "H6": {"Vzz_1e21_V_per_m2": 2.93, "asymmetry": 0.1, "isotope": "2H", "quadrupole_coupling_size_MHz": 0.202, "highest_NQR_line_MHz": 0.157}, "H7": {"Vzz_1e21_V_per_m2": 2.89, "asymmetry": 0.09, "isotope": "2H", "quadrupole_coupling_size_MHz": 0.2, "highest_NQR_line_MHz": 0.155}, "O": {"Vzz_1e21_V_per_m2": -17.1, "asymmetry": 0.24, "isotope": "17O", "quadrupole_coupling_size_MHz": 10.6, "highest_NQR_line_MHz": 3.14}, "N1": {"Vzz_1e21_V_per_m2": -5.52, "asymmetry": 0.14, "Vzz_axis": "at 89° to its shortest bond (to C)", "isotope": "14N", "quadrupole_coupling_size_MHz": 2.73, "highest_NQR_line_MHz": 2.14}, "N2": {"Vzz_1e21_V_per_m2": -7.86, "asymmetry": 0.14, "Vzz_axis": "at 54° to its shortest bond (to C)", "isotope": "14N", "quadrupole_coupling_size_MHz": 3.88, "highest_NQR_line_MHz": 3.05}}}, "structure": {"cell": {"a": 8.253, "b": 8.163, "c": 9.316, "beta": 119.95}, "sites": [["C", "4e", 0.0234, 0.2208, 0.1645], ["C", "4e", 0.0894, 0.0398, 0.5303], ["C", "4e", 0.1491, 0.6478, 0.4806], ["C", "4e", 0.2945, 0.5885, 0.4422], ["C", "4e", 0.3133, 0.2234, 0.6514], ["C", "4e", 0.37, 0.0983, 0.5883], ["H", "4e", 0.018, 0.705, 0.7616], ["H", "4e", 0.1082, 0.1185, 0.2414], ["H", "4e", 0.2694, 0.458, 0.4118], ["H", "4e", 0.2897, 0.6531, 0.3377], ["H", "4e", 0.4314, 0.5996, 0.5528], ["H", "4e", 0.3813, 0.1665, 0.2186], ["H", "4e", 0.5042, 0.0852, 0.5957], ["O", "4e", 0.1628, 0.6301, 0.6158], ["N", "4e", 0.1352, 0.1852, 0.6149], ["N", "4e", 0.2308, 0.5155, 0.0134]], "relaxed_in": "r²SCAN+rVV10", "starting_structure": "a measured one from the Crystallography Open Database"}, "ground_state": {"method": "r²SCAN+rVV10", "program": "dft", "energy_above_hull_meV_per_atom": 209, "magnetic_order": "none"}, "notes_on_the_results": {"notes": ["By Löwdin's projections, N1's p orbital along the axis of Vzz holds 1.47 electrons, and the two across it 1.19 each on average; N2's p orbital along the axis of Vzz holds 1.58 electrons, and the two across it 1.18 each on average. These counts move charge from anions to cations, so they compare only between sites with like neighbours, and to about 0.03 electron. In our tests such counts followed large changes of a gradient, but not always those of about 10%.", "Where the asymmetry is near 1, Vzz's sign and axis say little.", "The remaining notes are on the crystal's structure and ground state.", "Its volume ends 9% smaller and its cell's b ends 6% shorter than in the measured structure from which it began. The calculation leaves out thermal and zero-point expansion."]}, "run_times": {"this_property": ["r²SCAN+rVV10 single point with electric field gradients (64 atoms, 72 k-points): 14 s on 16 vCPUs (AMD EPYC).", "r²SCAN+rVV10 single point (64 atoms, 72 k-points): 35 s on 16 vCPUs (Intel Xeon).", "Together these used 13 vCPU-minutes."]}}